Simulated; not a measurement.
{"material": "amorphous La₀.₇Ta₀.₃O₁.₈ on InP", "family": "amorphous insulators on silicon, germanium and other cubic channels", "design": {"channel": "InP", "host": "La", "guest": "Ta", "share": 0.3, "nitrogen": 0}, "what": "one cell of amorphous La₀.₇Ta₀.₃O₁.₈", "formula": "La24Ta10O61", "method": "Quenched from the melt with the learned potential PET-MAD, which also gave the vibrations, and relaxed with its cell in r²SCAN (our DFT code). The gap with vibrations is from one snapshot, so its difference from the gap at rest is noisy. A gap is at Γ. It passes over one filled level for every 20 anions, and up to as many empty ones that are spread over fewer than ten atoms. The optical permittivity is from r²SCAN in VASP.", "check_against_measurements": {"summary": "This method failed its check, against internal photoemission from one group on 12 channels and photoemission from seven groups on silicon. Between channels, a change in the insulator's conduction edge over the channel's valence edge was 0.68 eV off (root mean square), where 0.5 was allowed and predicting no change gives 0.70. A change of insulator was 0.69 eV off for electrons, against 0.64, and 0.87 for holes, against 0.92. Without silica, both were about twice as far off as predicting no change. Against internal photoemission, the conduction edges of insulators other than silica lay 0.5 eV too low on silicon, on average, and 0.5 eV too high on germanium. Barriers for holes were 0.7 eV too high on average, and Al₂O₃'s and HfO₂'s on silicon 0.9 to 2.3 eV too high. Nine of the alloy channels weren't compared, SiGe among them. The channel's gap, which the barrier for electrons subtracts, is unchecked, as are the density, the permittivity and the bonds.", "properties": {}}, "caveats": ["By our own rule, a cell is partly crystallised if its cations' strongest Bragg peak is over half a perfect crystal's. Glassy ones have 0.15 to 0.4 of it, and some lie between.", "The hybrid's gaps of these glasses can miss those of real films by about 2 eV either way. Silica's is 9.9 eV against a measured 8.9 (Afanas'ev and Stesmans, 2000)."], "quench_ps": 13.8, "partly_crystallised": false, "density_g_cm3": 6.661, "optical_permittivity_zz": 4.071, "gap_ev": {"r2scan": 4.095, "hse06": 5.133, "dielectric_dependent_pbe0": 5.842, "dielectric_dependent_pbe0_with_vibrations": 5.684}, "cations": {"La": {"anions_around": 7.083, "median_bond_angstrom": 2.503}, "Ta": {"anions_around": 5.7, "median_bond_angstrom": 1.963}}, "largest_force_left_ev_angstrom": 0.03, "structure_from_learned_potential": {"lattice_angstrom": [[11.548, 0.0, 0.0], [0.0, 11.548, 0.0], [0.0, 0.0, 11.548]], "sites_fractional": [["O", 0.7712, 0.1863, 0.1423], ["La", 0.7461, 0.5062, 0.3981], ["O", 0.053, 0.3736, 0.9753], ["O", 0.9625, 0.8503, 0.1804], ["La", 0.6678, 0.2489, 0.8338], ["O", 0.2254, 0.4893, 0.7093], ["O", 0.5216, 0.8288, 0.691], ["O", 0.1119, 0.3069, 0.301], ["O", 0.1635, 0.6067, 0.5185], ["O", 0.7577, 0.6697, 0.5791], ["O", 0.2988, 0.3496, 0.9231], ["O", 0.9946, 0.9836, 0.9897], ["O", 0.6406, 0.4457, 0.9222], ["La", 0.6539, 0.8498, 0.2188], ["La", 0.697, 0.5462, 0.0877], ["La", 0.1901, 0.9916, 0.8816], ["O", 0.8184, 0.1689, 0.6349], ["Ta", 0.9082, 0.289, 0.5567], ["O", 0.6188, 0.6708, 0.3102], ["O", 0.4707, 0.2936, 0.7733], ["La", 0.9033, 0.7802, 0.9738], ["La", 0.3663, 0.7714, 0.0674], ["La", 0.4447, 0.5018, 0.9011], ["O", 0.9971, 0.8463, 0.7643], ["O", 0.9828, 0.8051, 0.517], ["O", 0.076, 0.2665, 0.5797], ["O", 0.8185, 0.9029, 0.3518], ["O", 0.5223, 0.8756, 0.0712], ["O", 0.1985, 0.9086, 0.0842], ["O", 0.142, 0.508, 0.153], ["Ta", 0.0103, 0.5092, 0.0479], ["La", 0.1221, 0.6646, 0.7681], ["O", 0.5894, 0.0515, 0.2858], ["La", 0.2354, 0.8136, 0.4516], ["O", 0.3205, 0.0061, 0.4934], ["O", 0.5316, 0.1412, 0.5054], ["La", 0.4577, 0.5255, 0.2873], ["Ta", 0.8626, 0.0915, 0.0452], ["O", 0.9214, 0.3721, 0.7042], ["O", 0.1193, 0.9822, 0.3207], ["O", 0.9493, 0.1627, 0.4343], ["O", 0.8521, 0.1728, 0.9093], ["Ta", 0.4438, 0.0159, 0.3701], ["Ta", 0.9467, 0.7969, 0.3576], ["O", 0.5166, 0.2011, 0.9858], ["O", 0.3349, 0.4108, 0.4924], ["Ta", 0.074, 0.9654, 0.1672], ["La", 0.0755, 0.5281, 0.3489], ["Ta", 0.3806, 0.2112, 0.8947], ["O", 0.91, 0.4729, 0.1793], ["O", 0.0796, 0.1229, 0.7847], ["Ta", 0.4004, 0.7472, 0.7748], ["O", 0.3733, 0.6576, 0.4531], ["La", 0.4672, 0.0214, 0.6559], ["La", 0.5651, 0.7196, 0.5169], ["O", 0.7815, 0.7664, 0.8026], ["La", 0.6181, 0.8781, 0.8961], ["O", 0.2701, 0.1373, 1.0], ["La", 0.782, 0.5253, 0.7673], ["La", 0.5483, 0.2301, 0.1886], ["O", 0.8655, 0.553, 0.9625], ["O", 0.8865, 0.6531, 0.3414], ["La", 0.9077, 0.0381, 0.755], ["O", 0.302, 0.6607, 0.8849], ["La", 0.1661, 0.1642, 0.4297], ["O", 0.7374, 0.739, 0.0698], ["La", 0.2201, 0.3064, 0.1277], ["La", 0.532, 0.3347, 0.5657], ["La", 0.9022, 0.2767, 0.2751], ["O", 0.3953, 0.3616, 0.1843], ["O", 0.8038, 0.922, 0.6167], ["O", 0.7592, 0.2889, 0.4453], ["O", 0.3663, 0.1434, 0.299], ["La", 0.1096, 0.3217, 0.7726], ["O", 0.6365, 0.4158, 0.2406], ["O", 0.3772, 0.8837, 0.8689], ["Ta", 0.867, 0.7728, 0.6549], ["O", 0.5669, 0.5035, 0.4711], ["O", 0.765, 0.967, 0.027], ["O", 0.9455, 0.6266, 0.6992], ["O", 0.5259, 0.6913, 0.8762], ["La", 0.7318, 0.0603, 0.4694], ["O", 0.6158, 0.0562, 0.7882], ["O", 0.4696, 0.5935, 0.0953], ["O", 0.5576, 0.9196, 0.4713], ["O", 0.4341, 0.5961, 0.677], ["O", 0.2709, 0.7742, 0.6671], ["O", 0.9333, 0.4202, 0.4476], ["O", 0.3902, 0.8799, 0.2994], ["Ta", 0.3057, 0.5453, 0.5724], ["O", 0.324, 0.1115, 0.7762], ["O", 0.6793, 0.3819, 0.682], ["O", 0.0648, 0.6501, 0.9739], ["O", 0.1031, 0.7393, 0.3217], ["O", 0.9972, 0.1187, 0.159]]}, "structure_after_r2scan": {"lattice_angstrom": [[11.543, 0.37, -0.032], [0.37, 11.708, -0.112], [-0.032, -0.112, 11.301]], "sites_fractional": [["O", 0.7763, 0.149, 0.1508], ["La", 0.7416, 0.5195, 0.402], ["O", 0.0735, 0.3606, 0.9765], ["O", 0.9616, 0.8467, 0.175], ["La", 0.6883, 0.2677, 0.8336], ["O", 0.2505, 0.487, 0.7205], ["O", 0.511, 0.8383, 0.692], ["O", 0.1035, 0.2969, 0.3077], ["O", 0.1621, 0.5928, 0.5272], ["O", 0.7473, 0.6805, 0.5679], ["O", 0.3259, 0.3451, 0.931], ["O", 0.0136, 0.9737, 0.9922], ["O", 0.6516, 0.4622, 0.8892], ["La", 0.6432, 0.8532, 0.2289], ["La", 0.6884, 0.5611, 0.0742], ["La", 0.2104, 0.0221, 0.91], ["O", 0.7954, 0.1791, 0.6499], ["Ta", 0.8947, 0.2992, 0.5825], ["O", 0.6091, 0.6777, 0.3054], ["O", 0.5012, 0.311, 0.7586], ["La", 0.907, 0.7707, 0.9718], ["La", 0.3752, 0.7702, 0.0649], ["La", 0.4383, 0.4963, 0.8805], ["O", 0.9796, 0.8351, 0.7675], ["O", 0.9745, 0.8073, 0.5183], ["O", 0.0711, 0.2846, 0.5845], ["O", 0.8131, 0.9055, 0.3476], ["O", 0.5202, 0.8821, 0.0682], ["O", 0.2131, 0.9137, 0.1032], ["O", 0.1501, 0.4934, 0.1657], ["Ta", 0.021, 0.495, 0.0512], ["La", 0.1223, 0.6589, 0.7616], ["O", 0.5603, 0.0505, 0.2766], ["La", 0.225, 0.8103, 0.4522], ["O", 0.304, 0.0, 0.5012], ["O", 0.4952, 0.1391, 0.499], ["La", 0.4533, 0.5287, 0.2836], ["Ta", 0.8756, 0.0807, 0.0357], ["O", 0.9245, 0.36, 0.7398], ["O", 0.0935, 0.9618, 0.3413], ["O", 0.9277, 0.1685, 0.4584], ["O", 0.8727, 0.1841, 0.9185], ["Ta", 0.4231, 0.0191, 0.3669], ["Ta", 0.9451, 0.7931, 0.3536], ["O", 0.5564, 0.2582, 0.9933], ["O", 0.3472, 0.4082, 0.4916], ["Ta", 0.0744, 0.9554, 0.1762], ["La", 0.0675, 0.5104, 0.3554], ["Ta", 0.4254, 0.2083, 0.8985], ["O", 0.9232, 0.4588, 0.1845], ["O", 0.0875, 0.1114, 0.7757], ["Ta", 0.3947, 0.7527, 0.7727], ["O", 0.3644, 0.6534, 0.448], ["La", 0.4416, 0.0302, 0.6572], ["La", 0.5504, 0.7306, 0.5109], ["O", 0.7735, 0.7491, 0.8], ["La", 0.6148, 0.8797, 0.8939], ["O", 0.3394, 0.1358, 0.0167], ["La", 0.7925, 0.5326, 0.7597], ["La", 0.5811, 0.2396, 0.2041], ["O", 0.8712, 0.5503, 0.9682], ["O", 0.8839, 0.6538, 0.3404], ["La", 0.9196, 0.0341, 0.7531], ["O", 0.2983, 0.6743, 0.8837], ["La", 0.1468, 0.1527, 0.4407], ["O", 0.735, 0.7546, 0.0663], ["La", 0.2438, 0.2909, 0.1501], ["La", 0.5493, 0.3274, 0.5435], ["La", 0.8945, 0.2695, 0.2789], ["O", 0.4075, 0.3492, 0.2264], ["O", 0.7896, 0.9274, 0.6317], ["O", 0.6945, 0.2491, 0.391], ["O", 0.3121, 0.1271, 0.3004], ["La", 0.142, 0.3085, 0.7744], ["O", 0.6521, 0.4344, 0.2258], ["O", 0.3593, 0.8959, 0.8597], ["Ta", 0.8569, 0.774, 0.6529], ["O", 0.559, 0.5064, 0.4659], ["O", 0.7901, 0.9722, 0.9557], ["O", 0.9464, 0.6244, 0.6823], ["O", 0.5172, 0.7055, 0.8852], ["La", 0.7197, 0.0584, 0.4662], ["O", 0.5464, 0.0879, 0.8297], ["O", 0.4671, 0.5843, 0.0854], ["O", 0.5551, 0.9234, 0.4664], ["O", 0.4398, 0.6048, 0.6769], ["O", 0.2626, 0.7688, 0.6615], ["O", 0.9114, 0.4024, 0.4467], ["O", 0.3869, 0.8742, 0.3053], ["Ta", 0.3137, 0.5425, 0.5718], ["O", 0.3152, 0.1543, 0.7773], ["O", 0.7438, 0.3994, 0.6036], ["O", 0.0708, 0.63, 0.9728], ["O", 0.1001, 0.7248, 0.3206], ["O", 0.0071, 0.1109, 0.1622]]}, "run_times": ["r²SCAN and HSE06 on the channel's crystal in our DFT code (8 atoms): 28 s on 16 vCPUs (AMD EPYC).", "melt, quench and vibrations of the glass with PET-MAD, 6 runs (95 atoms): 2,157 to 3,503 s each on 4 vCPUs (AMD EPYC).", "r²SCAN relaxation of the glass in our DFT code, 6 runs (95 atoms): 153 to 1,189 s each on 16 vCPUs (AMD EPYC, Intel Xeon).", "levels of the glass in our DFT code, once with HSE06 and twice with dielectric-dependent PBE0, 6 runs (95 atoms): 379 to 467 s each on 16 vCPUs (AMD EPYC, Intel Xeon).", "melt and quench of the insulator on the channel with PET-MAD, 10 runs (229 atoms): 446 to 1,951 s each on 16 vCPUs (AMD EPYC, Intel Xeon).", "r²SCAN relaxation of the stack in our DFT code, 10 runs (229 atoms): 305 to 992 s each on 16 vCPUs (AMD EPYC, Intel Xeon)."]}